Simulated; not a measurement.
{"formula": "BaAu2S2", "space_group": "I4_1/amd", "property": "Seebeck coefficient against doping and temperature", "of": {"carriers": "electrons"}, "method": {"name": "Boltzmann equation at a constant relaxation time, on r²SCAN's bands with spin–orbit coupling and without rVV10", "program": "The DFT code and BoltzTraP2 26.3.1"}, "notes": ["BoltzTraP2 interpolated the bands from 132 k-points that symmetry leaves distinct, and misses further points near the edges by about 2 meV.", "Each mass is that of one parabolic band with as many electrons and the same conductivity or Seebeck coefficient.", "The values without an axis are for grains of all orientations side by side.", "While one sign of carrier conducts, the coefficient depends on how the relaxation time changes with energy, and not on its length. The second set of values has scattering in proportion to the density of states, which in doped crystals missed measurements by more, nearly always falling short, and sometimes had the wrong sign.", "The highest power factor is sought among the dopings of 10¹⁷ to 10²¹ per cm³ that give the coefficient the carriers' own sign, and leave the Fermi level within 0.5 eV of the gap.", "Doping only moves the Fermi level in the static crystal's bands, which is crude at 10²¹ per cm³. Phonon drag and polarons are left out, and whether the crystal can be so doped or so heated isn't calculated.", "The remaining notes are on the crystal's structure and ground state.", "The gap in r²SCAN+rVV10 is typically 20 to 30% too narrow, by our tests."], "caution": "Some of these results are doubtful; see the notes after them.", "structure": {"origin_choice": 2, "cell": {"a": 6.411, "c": 12.801}, "sites": [["Ba", "4a", 0, 0.75, 0.125], ["Au", "8d", 0, 0, 0.5], ["S", "8e", 0, 0.25, 0.1201]], "relaxed_in": "r²SCAN+rVV10", "starting_structure": "a measured one from the Crystallography Open Database"}, "values": {"net_doping_per_cm3": [1e+18, 1e+19, 1e+20, 1e+21], "seebeck_coefficient_microvolt_per_K": {"300 K": [-472, -276, -105, -29], "600 K": [-559, -362, -176, -56], "900 K": [-614, -417, -226, -81]}, "seebeck_coefficient_with_scattering_by_density_of_states_microvolt_per_K": {"300 K": [-429, -236, -75, -11], "600 K": [-513, -316, -133, -24], "900 K": [-562, -364, -174, -38]}, "seebeck_coefficient_by_axis_microvolt_per_K": {"a": {"300 K": [-472, -277, -107, -32], "600 K": [-563, -366, -180, -64], "900 K": [-622, -424, -234, -93]}, "c": {"300 K": [-471, -275, -102, -24], "600 K": [-556, -358, -171, -46], "900 K": [-607, -409, -218, -65]}}, "conductivity_over_relaxation_time_1e18_per_ohm_m_s": {"300 K": [0.059, 0.6, 6.0, 57], "600 K": [0.06, 0.6, 6.0, 56], "900 K": [0.059, 0.59, 5.9, 54]}, "conductivity_over_relaxation_time_by_axis_1e18_per_ohm_m_s": {"a": {"300 K": [0.044, 0.44, 4.5, 48], "600 K": [0.045, 0.45, 4.6, 48], "900 K": [0.046, 0.46, 4.6, 48]}, "c": {"300 K": [0.089, 0.9, 9.0, 74], "600 K": [0.088, 0.88, 8.7, 72], "900 K": [0.085, 0.85, 8.4, 68]}}, "undoped_seebeck_coefficient_microvolt_per_K": {"900 K": -417}, "undoped_seebeck_coefficient_with_scattering_by_density_of_states_microvolt_per_K": {"900 K": -865}, "undoped_seebeck_coefficient_by_axis_microvolt_per_K": {"a": {"900 K": -92}, "c": {"900 K": -1011}}, "undoped_conductivity_over_relaxation_time_1e18_per_ohm_m_s": {"900 K": 0.00023}, "undoped_conductivity_over_relaxation_time_by_axis_1e18_per_ohm_m_s": {"a": {"900 K": 0.00022}, "c": {"900 K": 0.00024}}, "undoped_carriers_of_each_sign_per_cm3": {"900 K": 2700000000000000.0}, "fermi_level_above_the_conduction_band_bottom_eV": {"300 K": [-0.08, -0.01, 0.09, 0.41], "600 K": [-0.21, -0.08, 0.06, 0.4], "900 K": [-0.36, -0.18, 0.02, 0.38]}, "conductivity_mass_in_electron_masses": {"300 K": [0.48, 0.47, 0.47, 0.5], "600 K": [0.47, 0.47, 0.47, 0.5], "900 K": [0.48, 0.48, 0.48, 0.52]}, "seebeck_mass_in_electron_masses": {"300 K": [0.84, 0.84, 0.82, 0.96], "600 K": [0.83, 0.83, 0.83, 0.95], "900 K": [0.85, 0.85, 0.86, 0.94]}, "highest_power_factor_over_relaxation_time_1e10_W_per_m_K2_s": {"300 K": 6.8, "600 K": 20, "900 K": 39}, "doping_at_that_power_factor_per_cm3": {"300 K": 7e+19, "600 K": 3e+20, "900 K": 5e+20}, "seebeck_coefficient_at_that_power_factor_microvolt_per_K": {"300 K": -131, "600 K": -109, "900 K": -116}, "gap_of_these_bands_eV": 1.74}, "ground_state": {"method": "r²SCAN+rVV10", "program": "dft", "energy_above_hull_meV_per_atom": 0, "magnetic_order": "none"}, "notes_on_the_results": {"notes": ["The bands have a gap of 1.74 eV, against a gap of 1.84 eV without spin–orbit coupling.", "Within 0.3 eV of their bottom, the conduction bands have minima at the zone-boundary point k = (0, 0, 1) (one valley, shared by 2 bands) and at Γ (one valley, 0.24 eV higher). Here k is in the reciprocal axes of the conventional cell. Valleys with a barrier of under 15 meV between them count as one.", "The undoped values hang on the gap, and the coefficient above all on the assumption that electrons and holes have the same relaxation time. At 900 K they hold only for a perfect crystal, since a real one's defects can outnumber so few carriers. At 900 K the coefficient can be tens of μV/K off, since the sums count no state over 18 kT from the Fermi level. At 300 and 600 K the gap is too wide for the sums to give them."], "on_the_method": {"known_error": "In our only tests with gaps over 1 eV in r²SCAN, on three oxides and TiCoSb, whose gaps reach 2.2 eV, it fell short of all 14 measured coefficients, typically by a third."}}, "run_times": {"this_property": ["r²SCAN single point, 2 runs (10 atoms): 5 s (32 k-points) and 11 s (147 k-points) on 4 vCPUs (Intel Xeon 6975P-C).", "r²SCAN single point with band energies, 2 runs (10 atoms, 32 k-points): 7 s (bands at 6 k-points) and 10 s (bands at 40 k-points) on 4 vCPUs (Intel Xeon 6975P-C).", "r²SCAN+SOC single point with band energies, 3 runs (10 atoms, 32 k-points): from 10 s (bands at 20 k-points) to 22 s (bands at 72 k-points) on 16 vCPUs (AMD EPYC), summing to 51 s.", "BoltzTraP2, band interpolation and Boltzmann transport (10 atoms, 9 bands, 132 irreducible k-points): 4 s on 4 vCPUs (Intel Xeon).", "BoltzTraP2, band interpolation and search for valleys (10 atoms, 9 bands, 132 irreducible k-points): 2 s on 4 vCPUs (Intel Xeon).", "Together these used 16 vCPU-minutes."]}}